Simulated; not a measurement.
{"formula": "Cs2C2O4", "space_group": "P2_1/c", "property": "point defect", "of": {"defect": "Cs vacancy", "site": ["Cs", "4e", 0.2693, 0.5894, 0.1663]}, "method": {"name": "r²SCAN supercell at one k-point, searched from several starting structures in PBEsol, corrected for its size, and set against HSE06's band edges", "program": "VASP 6.6.1, with our DFT code for the band edges and the permittivity, and pydefect 0.10.1 for the correction"}, "notes": ["Charges from +3 to −1 were calculated, in a supercell of 64 atoms whose images lie 10.2 Å apart. There, at one mean-value k-point, away from Γ, VASP relaxed eleven defect structures with PBEsol, and then, with r²SCAN, the best at each charge that the defect held. A relaxation stops, often at its first step in the second functional, once it is predicted to gain under 4 meV more in the first or 8 meV in the second, and that gain is counted. One that runs out of steps may have up to 50 meV left. The size correction (after Kumagai and Oba) uses a static permittivity of 5.9 to 7.0 by axis. Of two sites it is on the one that is lowest at a charge of +1, by 0.08 eV in PBEsol. Its other charges were started only there, and on another site its levels may differ.", "The remaining notes are on the crystal's structure and ground state.", "The gap in r²SCAN is typically 20 to 30% too narrow, by our tests."], "caution": "Some of these results are doubtful; see the notes after them.", "values": {"stable_charges": null, "transition_levels": null, "formation_energy_with_fermi_level_at_valence_band_top_eV": null, "formation_energy_with_fermi_level_in_mid_gap_eV": null}, "structure": {"cell": {"a": 6.587, "b": 10.968, "c": 8.641, "beta": 97.28}, "sites": [["Cs", "4e", 0.2144, 0.2018, 0.0177], ["Cs", "4e", 0.2693, 0.5894, 0.1663], ["C", "4e", 0.1894, 0.5563, 0.7754], ["C", "4e", 0.3343, 0.6085, 0.6671], ["O", "4e", 0.046, 0.625, 0.8052], ["O", "4e", 0.2262, 0.0494, 0.3297], ["O", "4e", 0.2768, 0.6072, 0.5227], ["O", "4e", 0.5002, 0.152, 0.7657]], "relaxed_in": "r²SCAN", "starting_structure": "a measured one from the Crystallography Open Database"}, "ground_state": {"method": "r²SCAN", "program": "our DFT code", "energy_above_hull_meV_per_atom": 19, "magnetic_order": "none"}, "notes_on_the_results": {"notes": ["The band edges are HSE06's, by our DFT code, 5.9 eV apart. Aligned by the mean electrostatic potential, HSE06's valence-band top lies 0.81 eV below r²SCAN's, and its conduction-band bottom 0.43 eV above r²SCAN's, whose gap is 4.67 eV with the supercell's settings. Unless it is said below, a deep level stays put while those edges move, so its depth changes by that edge's shift.", "The defect's levels aren't settled, since at a charge of +2 a run didn't finish or didn't settle, and at a charge of +3 and +1 the whole cell rearranged. Started from the same rearrangement, the perfect supercell gains nothing that matters in PBEsol, so the rearrangement is the defect's own, and reaches too far for this cell.", "The study goes on without counting those runs of the defect, so none of the numbers below is settled. That leaves no calculated state at a charge of +3, +2 and +1, though one there may be stable. It may lie far lower, so any formation energy below may be far too high, and any charge beyond those that were calculated is a guess. As the Fermi level rises through the gap, the defect's charge goes from 0 to −1. (0/−1) isn't settled: at a charge of 0, the search for a trapped hole found only one that has at most a quarter of its orbital on any one atom, and whose depth this method can't give. Such a carrier can still be a small polaron that one atom shares with its neighbours. By r²SCAN or r²SCAN+rVV10, with the self-interaction taken out, most that we examined had over two thirds of their orbital on seven atoms. It isn't known whether the defect can turn positive.", "At a charge of −1, its 10 nearest O (at first 3.08 to 3.72 Å away) move about 0.2 Å outwards, and its 4 nearest C (at first 3.34 to 3.56 Å away) move about 0.1 Å outwards.", "Formation energy, not settled: 0.41 eV with the Fermi level in mid-gap (3.12 eV or less at the valence-band top and −2.55 eV at the conduction-band bottom), under the conditions of growth that favour the defect most, with a chemical potential, counted from the element at 0 K, of −2.27 eV for Cs, in equilibrium with elemental C, solid Cs₂C₂O₅ from our own calculations and solid Cs₂CO₃ from the Materials Project. Where the energy is below zero, the defect would form until it had moved the Fermi level. These energies put the crystal 19 meV per atom above its competing phases of other formulas, which is within the functional's error, so it is taken as level with them, which narrows the chemical potentials' range or fixes them.", "At a charge of +3, +2 and +1 at least one starting structure didn't settle, or rearranged the whole cell, and is left out.", "These further numbers aren't settled. A state at a charge of 0 isn't counted, since a carrier might trap itself more deeply. States at a charge of +3 and +1 aren't counted, since the whole cell rearranged. If they are counted, then by r²SCAN's own states, at +3, +1, 0 and −1, the metastable (0/−1) lies 0.26 eV above the valence-band top, (+3/+1) lies 1.11 eV above the valence-band top and (+1/−1) lies 1.65 eV above the valence-band top. A carrier in a wide orbital is counted from its band edge there, and moves with it from r²SCAN to HSE06. The energy of a hole in a wide orbital depends on the cell. At its one k-point, the perfect crystal's highest filled level lies 0.07 eV below the valence-band top. At a charge of 0 the search for a trapped hole found one that is bound by 2.00 eV, but only 19% of it lies on its leading atom. The distortion that traps the hole costs 1.69 eV, so that its light would peak at 2.23 eV.", "The remaining notes are on the crystal's structure and ground state.", "Only estimates put some other structures of this formula higher, so one may still be lower. They rest partly on a stored DFT result in our DFT code's r²SCAN+rVV10, shifted by a fit to the scale of our DFT code's r²SCAN, and partly on a structure that a learned potential relaxed, and DFT didn't."], "on_the_method": {"known_error": "This sort of defect wasn't checked systematically, but donors' levels deeper than 0.1 eV were 0.4 eV from measured ones on average, and anion vacancies' 0.6 eV; formation energies were 0.5 eV off for Schottky and Frenkel pairs, nearly all in halides, and a like calculation of neutral oxygen vacancies was 0.8 eV off."}}, "run_times": {"this_property": ["Our DFT code, r²SCAN single point (32 atoms, 20 k-points): 27 s on 4 vCPUs (AMD EPYC).", "Our DFT code, HSE06 single point with band energies (32 atoms, 12 k-points, bands at 2 k-points): 3.5 min on 16 vCPUs (AMD EPYC).", "Our DFT code, r²SCAN single point with band energies (32 atoms, 45 k-points, bands at 4 k-points): 11 s on 16 vCPUs (AMD EPYC).", "Our DFT code, r²SCAN DFPT Γ-point phonons, permittivity and Born charges with their ground state (32 atoms, 20 k-points, further k-points of its own for the field's response): 81 s on 16 vCPUs (AMD EPYC).", "pydefect, finite-size charge corrections, 29 runs: 2 to 3 s each on 4 vCPUs, summing to 71 s.", "Its runs, timed or not, include those on the perfect crystal, and any on an element, but not those behind its hull of competing phases."]}}